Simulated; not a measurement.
{"formula": "La2Pt3GaSn4", "space_group": "P-4m2", "property": "plasma frequency and Fermi velocity", "method": {"name": "r²SCAN", "program": "The DFT code and BoltzTraP2 26.3.1", "known_error": "In our tests on 28 metals, its plasma frequencies missed the measured ones by 13% in the median and were mostly too high, most of all in the magnets Fe and FeSn, at 1.7 and 2.6 times the measured."}, "notes": ["BoltzTraP2 interpolated the bands from 594 irreducible k-points. The sums over the Fermi surface are at 300 K, without spin–orbit coupling. The plasma frequency is Drude's, unscreened. All electrons are taken to have one mean free path λ, which isn't calculated. Correlations that make electrons heavier are left out.", "The remaining notes are on the crystal's structure and ground state.", "r²SCAN puts grey tin, the reference for Sn, about 0.1 eV per atom too far below white tin, the metal (against the real difference in Mehl et al., arXiv:2010.07168). So a metal's formation energy can be about 0.1 eV too high for each Sn atom, as our fit to measured intermetallics also finds, with a wide scatter. That changes its energy above the hull only where elemental Sn is a competing phase."], "values": {"plasma_frequency_eV": 4.11, "rms_fermi_velocity_1e5_m_per_s": 6.19, "resistivity_times_mean_free_path_1e-16_ohm_m2": 19.3, "lowest_plasma_frequency_eV": 2.42, "highest_plasma_frequency_eV": 4.73, "resistivity_times_mean_free_path_along_best_axis_1e-16_ohm_m2": 15.0, "resistivity_times_mean_free_path_along_worst_axis_1e-16_ohm_m2": 46.3}, "structure": {"cell": {"a": 4.625, "c": 10.749}, "sites": [["La", "2g", 0, 0.5, 0.2436], ["Pt", "1a", 0, 0, 0], ["Pt", "2g", 0, 0.5, 0.6249], ["Ga", "1b", 0.5, 0.5, 0], ["Sn", "1c", 0.5, 0.5, 0.5], ["Sn", "1d", 0, 0, 0.5], ["Sn", "2g", 0, 0.5, 0.867]], "relaxed_in": "r²SCAN", "starting_structure": "a calculated one from the Alexandria database"}, "ground_state": {"method": "r²SCAN", "program": "dft", "energy_above_hull_meV_per_atom": 48, "magnetic_order": "none"}, "notes_on_the_results": {"notes": ["The plasma frequency is 4.73 eV in the ab plane and 2.42 along c, with a root mean square of 4.11. On their own k-mesh, these sums have 0.39 states per eV and atom at the Fermi level.", "The resistivity times λ is 15.0 × 10⁻¹⁶ Ω m² in the ab plane and 46.3 along c, with a harmonic mean of 19.3."]}, "run_times": {"this_property": ["r²SCAN single point with band energies (10 atoms, 196 k-points, bands at 40 k-points): 25 s on 4 vCPUs (AMD EPYC).", "r²SCAN single point with band energies, 6 runs (10 atoms, 196 k-points): from 13 s (bands at 98 k-points) to 40 s (bands at 594 k-points) on 16 vCPUs (AMD EPYC), summing to 3.1 min.", "BoltzTraP2, band interpolation and Boltzmann transport, 4 runs (10 atoms, 5 bands): from 5 s (40 irreducible k-points) to 8 s (594 irreducible k-points) on 4 vCPUs (AMD EPYC), summing to 24 s.", "Together these used 53 vCPU-minutes."]}}